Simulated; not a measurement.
{"formula": "TlFeBr5", "space_group": "P-1", "property": "relaxed structure and formation energy", "method": {"name": "r²SCAN+U+rVV10 (U = 2.5 eV on Fe)", "program": "our DFT code", "known_error": "On oxides and halides with a U in our tests, it missed measured formation enthalpies by 0.03 eV per atom and volumes by 2% on average. Its competing phases and elements may have used any of our builds. Put on one zero, their energies agreed within 0.13 meV per atom in nine of ten, but about one magnetic run in fifty ended in another state."}, "notes": ["A learned potential took the relaxation's first steps, and DFT finished it. No distortion of lower symmetry was looked for, except any that an order of spins or orbitals brings, so the crystal may be unstable against one.", "The values with spin–orbit coupling rest on a further run, with no atom moved and the spins started along c. All the others leave it out. In our tests on six compounds, our DFT code and VASP differed by 0.01 eV per atom on average in the coupling's effect on the formation energy.", "The hull is built from a list of measured and predicted phases of these elements, in the same method. Most of those were relaxed by a learned potential and then loosely by DFT, which in a few left the potential's cell as it was.", "The energies of the metals with a U, and of O₂, F₂ and Cl₂, each have a shift that is fitted to measured formation enthalpies.", "A label such as Tl1 counts that element's sites, in the structure's order.", "The formation energy is relative to hcp Tl, Fe's fitted energy and solid Br₂.", "Our list of phases has no other structure of this formula, so none was compared.", "Its gap is called direct or indirect in the zone of the magnetic cell, which is twice as large as the crystal's primitive cell and folds its bands.", "In our tests on five chlorides and bromides, the gap in r²SCAN with a U was up to 1.5 eV too narrow.", "r²SCAN+U+rVV10 can choose the wrong magnetic order, or give one to a crystal that really has none."], "caution": "Some of these results are doubtful; see the notes after them.", "values": {"formation_energy_eV_per_atom": -0.618, "energy_above_hull_meV_per_atom": 71, "band_gap_eV": 1.6, "gap_is_direct": false, "least_direct_gap_eV": 1.69, "density_g_per_cm3": 4.53, "volume_Å3_per_atom": 34.58, "magnetic_order": "antiferromagnetic", "kind_of_order_is_decided_in_this_method": true, "net_moment_μB_per_formula_unit": 0.0, "formation_energy_with_spin_orbit_eV_per_atom": -0.599, "band_gap_with_spin_orbit_eV": 1.57, "dimensions_of_bonding": 3, "is_polar": false, "nearest_neighbours_Å": {"Fe–Br": 2.32, "Tl–Br": 2.52}, "neighbours": {"Tl1": "6 Br (2 at 2.52, 2 at 2.99 and 2 at 3.02 Å, the nearest two 180° apart)", "Tl2": "6 Br (2 at 3.23, 2 at 3.26 and 2 at 3.38 Å)", "Fe": "4 Br at 2.32 to 2.39 Å [FeBr₄ tetrahedron, angles 105 to 115°]", "Br1": "2 Tl at 2.52 and 3.38 Å (145° apart)", "Br2, Br3, Br4 and Br5": "1 Fe at 2.32 to 2.39 Å and 1 Tl at 2.99 to 3.26 Å (Fe–Br–Tl 110 to 146°)"}, "lowest_mixture_of_other_formulas": [{"formula": "TlBr3", "space_group": "C2/m", "share_of_atoms": 0.571, "formation_energy_eV_per_atom": -0.577, "structure_is_by_analogy": true}, {"formula": "FeBr2", "space_group": "P-3m1", "share_of_atoms": 0.429, "formation_energy_eV_per_atom": -0.838, "structure_is_from": "the Materials Project"}], "energy_above_that_mixture_meV_per_atom": 71}, "structure": {"cell": {"a": 7.38, "b": 7.673, "c": 9.416, "alpha": 98.08, "beta": 105.69, "gamma": 104.62}, "sites": [["Tl", "1a", 0, 0, 0], ["Tl", "1g", 0, 0.5, 0.5], ["Fe", "2i", 0.49, 0.1805, 0.7714], ["Br", "2i", 0.1104, 0.1993, 0.2635], ["Br", "2i", 0.1564, 0.7187, 0.146], ["Br", "2i", 0.3636, 0.8845, 0.6185], ["Br", "2i", 0.3952, 0.214, 0.9933], ["Br", "2i", 0.4005, 0.3992, 0.6414]], "relaxed_in": "r²SCAN+U+rVV10 (U = 2.5 eV on Fe)", "before_relaxation": {"source": "a calculated one from the Alexandria database", "space_group": "P-1", "cell": {"a": 7.904, "b": 8.107, "c": 9.974, "alpha": 104.21, "beta": 110.31, "gamma": 99.88}, "sites": [["Tl", "1a", 0, 0, 0], ["Tl", "1g", 0, 0.5, 0.5], ["Fe", "2i", 0.4516, 0.1748, 0.7798], ["Br", "2i", 0.1463, 0.197, 0.2796], ["Br", "2i", 0.2136, 0.7367, 0.0939], ["Br", "2i", 0.3317, 0.8883, 0.6066], ["Br", "2i", 0.338, 0.2147, 0.9729], ["Br", "2i", 0.3838, 0.3834, 0.6555]]}}, "notes_on_the_results": {"notes": ["The crystal's relaxation moved far from the starting structure.", "Through its 6 Br, each Tl shares corners with 2 Tl (Tl–Br–Tl 145°) and 4 Fe. Through its 4 Br, Fe shares corners with 4 Tl.", "Occupations of the d shells' natural orbitals, out of 1 for each spin, with U = 2.5 eV on Fe: Fe, majority 1.00 × 5 and minority 0.28, 0.27, 0.25, 0.13, 0.12."]}, "run_times": {"relaxation_and_ground_state": ["The learned potential PET-OMat, first guess at the structure, which DFT may not use (14 atoms): 8 s on 4 vCPUs (AMD EPYC).", "Our DFT code, r²SCAN+U+rVV10 single point, 32 runs (spin-polarised): from 7 s (14 atoms, 18 k-points, light settings) to 33 s (28 atoms, 24 k-points, light settings) on 16 vCPUs, summing to 7.5 min.", "Our DFT code, r²SCAN+U+rVV10 single point (14 atoms, 18 k-points, light settings): 19 s on 4 vCPUs (Intel Xeon).", "Our DFT code, r²SCAN+U+rVV10 relaxation, 4 runs (spin-polarised): from 10 s (14 atoms, 3×3×3 k-mesh, 2 steps) to 1.8 min (28 atoms, 40 k-points, 6 steps) on 16 vCPUs, summing to 3.0 min.", "Our DFT code, r²SCAN+U+rVV10 single point with band energies, 4 runs (28 atoms, spin-polarised): from 44 s (8 k-points, bands at 14 k-points) to 2.2 min (40 k-points, bands at 69 k-points) on 16 vCPUs (Intel Xeon), summing to 5.7 min.", "Our DFT code, r²SCAN+U+rVV10+SOC single point with band energies (28 atoms, 8 k-points, bands at 14 k-points): 71 s on 16 vCPUs (Intel Xeon).", "Together these used 4.7 vCPU-hours."]}}